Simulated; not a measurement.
{"formula": "K2Co2PdSe4", "space_group": "Fmmm", "property": "magnetic ground state among collinear orders", "method": {"name": "r²SCAN", "program": "dft", "known_error": "On insulators without a U in our tests, it told rightly whether a magnet has a net moment or is an antiferromagnet in 124 of 135, missed measured ordered moments by 0.4 μB on average, and gave an order to 9 of 22 that really have none. Its competing phases and elements may have used any of our builds. Put on one zero, their energies agreed within 0.13 meV per atom in nine of ten, but about one magnetic run in fifty ended in another state."}, "notes": ["The moments are spins alone, and a site's is that within a sphere whose radius is about 0.4 of its atom's shortest bond.", "r²SCAN's large moments can open a gap in a chalcogenide or pnictide of Fe, Co or Ni that is really a metal, as FeSe is, though a real gap may also be over twice as wide."], "caution": "Some of these results are doubtful; see the notes after them.", "values": {"magnetic_order": "antiferromagnetic", "kind_of_order_is_decided_in_this_method": true, "net_moment_μB_per_formula_unit": 0.0, "site_moments_μB": {"Co": [1.24, -1.24]}, "list_of_orders": [{"order": "spins opposed in none of the Co–Co pairs at 2.96 Å, all at 5.42 Å and all at 6.73 Å", "energy_meV_per_magnetic_atom": -5.0}, {"order": "spins opposed in none of the Co–Co pairs at 2.96 Å, all at 5.42 Å and none at 6.73 Å", "energy_meV_per_magnetic_atom": -4.4}, {"order": "spins opposed in none of the Co–Co pairs at 2.96 Å, none at 5.42 Å and all at 6.73 Å", "energy_meV_per_magnetic_atom": -0.7}, {"order": "parallel spins", "energy_meV_per_magnetic_atom": 0}, {"order": "the ground state's order (spins opposed in all of the Co–Co pairs at 2.96 Å, all at 5.42 Å and all at 6.73 Å)", "energy_meV_per_magnetic_atom": 0.1}]}, "structure": {"cell": {"a": 6.084, "b": 10.632, "c": 13.532}, "sites": [["K", "8i", 0, 0, 0.347], ["Co", "8e", 0.25, 0.25, 0], ["Pd", "4a", 0, 0, 0], ["Se", "16m", 0, 0.1747, 0.1195]], "relaxed_in": "r²SCAN", "starting_structure": "a calculated one, made by putting other elements into a structure from the Materials Project or the Crystallography Open Database and relaxing it with the learned potential PET-OMat"}, "ground_state": {"method": "r²SCAN", "program": "dft", "energy_above_hull_meV_per_atom": 66}, "notes_on_the_results": {"notes": ["By their coarse meshes of k-points, the list's energies can be several meV off.", "Spins are opposed in all of the Co–Co pairs at 3.04 Å. The spins form alternating (111) layers, 2.5 Å apart.", "This is the lowest state found from 16 collinear starts. The list's distances and energies, per Co, are from rougher runs with fewer k-points, on the structure relaxed from parallel spins. With the two compared states relaxed and with the full k-points, this state lies 13.4 meV per Co below parallel spins. The order that is lowest in the list ends 8.4 meV per Co above this one. The list leaves out further states, from +0.2 up.", "This order ends lower than in the list, after a relaxation that strains the crystal by up to 2.6%."]}}